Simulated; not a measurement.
{"formula": "BaTiO3", "space_group": "P6_3/mmc", "property": "refractive index and optical absorption", "method": {"name": "r²SCAN by independent particles, moved to HSE06's gap, without excitons, local fields, phonons or spin–orbit coupling", "program": "dft", "known_error": "In our tests on 54 crystals with direct gaps over 1.2 eV, it missed the refractive index measured below the gap by 3% on average, while Abbe numbers were about a quarter too high, and absorption near the edge was often only half the measured."}, "notes": ["The onsets share the error of HSE06's gap. In our tests on 25 oxides of early transition metals to which it gave 2 to 4 eV, HSE06 missed the measured gap, mostly an edge of absorption, by 0.4 eV on average, and was usually too wide.", "The remaining notes are on the crystal's structure and ground state.", "The crystal lies 8 meV per atom above another structure of this formula, a measured one (COD 9016624) in space group R3m.", "A real form can lie above another if it is made at high pressure or temperature. DFT can also misrank two forms, as r²SCAN puts rutile above anatase, and hcp Co above bcc.", "The gap in r²SCAN is typically 20 to 30% too narrow, by our tests."], "values": {"refractive_index_at_long_wavelengths": 2.22, "electronic_permittivity": 4.94, "refractive_index_at_589_nm": 2.31, "refractive_index_at_589_nm_by_polarisation": {"across c": 2.3, "along c": 2.33}, "birefringence_at_long_wavelengths": 0.027, "birefringence_at_589_nm": 0.031, "abbe_number": 19, "onset_of_direct_absorption_at_1_per_μm_eV": 3.65, "onset_above_band_gap_eV": 0.34, "onset_of_direct_absorption_at_10_per_μm_eV": 4.19, "direct_absorption_at_589_nm_per_μm": 0, "efficiency_of_an_ideal_solar_cell_0.5_μm_thick_by_direct_absorption_percent": 0.8}, "measured": ["Measured on BaTiO3 (P4mm): electronic permittivity 5.76 (approximate, square of visible refractive index 2.4).", "Measured on BaTiO3 (P4mm): electronic permittivity 5.8 (from n squared).", "Measured on BaTiO3 (P4mm): electronic permittivity 5.76 (square of refractive index).", "Measured: refractive index 2.2 (hexagonal, mean index).", "Measured on BaTiO3 (P4mm): size of the birefringence 0.097 (single crystal, at 450 nm).", "Measured on BaTiO3 (tetragonal, P4mm): size of the birefringence 0.055 (single crystal, 298 K, negative, n_c - n_a = -0.055)."], "structure": {"cell": {"a": 5.727, "c": 13.954}, "sites": [["Ba", "2b", 0, 0, 0.25], ["Ba", "4f", "1/3", "2/3", 0.097], ["Ti", "2a", 0, 0, 0], ["Ti", "4f", "1/3", "2/3", 0.6537], ["O", "6h", 0.5179, 0.0358, 0.25], ["O", "12k", 0.1652, 0.3304, 0.5806]], "relaxed_in": "r²SCAN", "starting_structure": "a measured one from the Crystallography Open Database"}, "ground_state": {"method": "r²SCAN", "program": "dft", "energy_above_hull_meV_per_atom": 8, "magnetic_order": "none"}, "notes_on_the_results": {"notes": ["Every transition is moved up by 1.08 eV, which makes the least direct gap 3.32 eV, as in HSE06. That is also its band gap.", "The transition across r²SCAN's least direct gap, at Γ, is forbidden or nearly so: its Kane energy 2|p|²/m is under 0.01 eV. The first transition at that point whose mean Kane energy is 1 eV or more lies 0.91 eV higher.", "Direct absorption that is under 1 per μm, but can still matter in a thick piece, begins at the least direct gap of 3.32 eV.", "Some polarisation reaches 1 per μm at 3.63 eV, and at 3.74 eV all of them do, a spread of 0.11 eV. By axis, it is first reached at 3.74 eV across c and 3.63 eV along c.", "Up to 10 eV, the mean ε₂, smoothed, has peaks of 6.2 at 5.8 eV and 4.8 at 9.2 eV."]}, "run_times": {"this_property": ["HSE06 single point (30 atoms, 32 k-points): 21 s on 16 vCPUs (AMD EPYC).", "r²SCAN single point with independent-particle optics, 2 runs (30 atoms, 50 k-points): 31 s (1 k-point for the optics, 102 empty bands) and 20 min (147 empty bands) on 4 vCPUs (AMD EPYC).", "Together these used 89 vCPU-minutes."]}}